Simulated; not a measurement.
{"formula": "AgGaGeS4", "space_group": "I-4", "property": "piezoelectric response", "method": {"name": "r²SCAN, from the Berry phases and stresses of strained cells, the Born charges and the vibrations at Γ, at 0 K", "program": "dft", "known_error": "In our tests of r²SCAN on three crystals like wurtzite, d₃₃ was 2 to 20% from the measured one, and a soft crystal's coefficients, or those whose electrons' and atoms' parts largely cancel, can be much further off."}, "notes": ["The coefficients are the independent ones of one domain, in Voigt's notation, with x along a and y in the plane of a and b. e is for a held strain, and d for a free crystal. Both change sign in the inverted crystal.", "The remaining notes are on the crystal's structure and ground state.", "r²SCAN puts Cu's and Ag's filled d levels too high, so such a compound's gap is typically 0.6 to 1.1 eV too narrow, and can close."], "caution": "The crystal's structure or ground state is in some doubt; see the notes after the results.", "values": {"largest_longitudinal_e_C_per_m2": 0.21, "largest_longitudinal_d_pC_per_N": 4.2, "largest_shear_d_pC_per_N": 8.6, "size_of_hydrostatic_d_pC_per_N": 0.0, "largest_longitudinal_g_mV_m_per_N": 54.5, "largest_thickness_coupling_k2_percent": 0.8, "largest_shear_thickness_coupling_k2_percent": 1.9, "largest_clamped_film_e31f_C_per_m2": 0.24, "largest_harvesting_figure_GPa": 0.77, "e_C_per_m2": {"e14": -0.15, "e15": -0.12, "e31": 0.01, "e36": -0.19}, "d_pC_per_N": {"d14": -5.7, "d15": -4.5, "d31": 0.1, "d36": -8.6}, "elastic_constants_GPa": {"C11": 59.4, "C12": 21.9, "C13": 36.5, "C33": 56.5, "C44": 27.0, "C66": 22.5, "C16": -1.2}}, "structure": {"cell": {"a": 5.737, "c": 9.675}, "sites": [["Ag", "2a", 0, 0, 0], ["Ga", "2b", 0, 0, 0.5], ["Ge", "2c", 0, 0.5, 0.25], ["S", "8g", 0.2187, 0.2435, 0.3646]], "relaxed_in": "r²SCAN", "starting_structure": "a calculated one from the Alexandria database"}, "ground_state": {"method": "r²SCAN", "program": "dft", "energy_above_hull_meV_per_atom": 0, "magnetic_order": "none"}, "notes_on_the_results": {"notes": ["The longitudinal e is largest in size along (x, y, z) = (0.69, 0.44, 0.58), at −0.21 C/m². Of that, +0.49 comes from the electrons with the atoms held, and −0.70 from the atoms' shifts.", "A plate's most nearly longitudinal thickness vibration has a coupling k² of up to 0.8%, with the plate's normal along (x, y, z) = (0.72, 0.44, 0.53). Along it, the static permittivity with the cell held is 8.5, and the stiffness against stretching is 73 GPa. A shear thickness vibration's k² is up to 1.9%, with the normal along (x, y, z) = (0.90, 0.44, 0.00). Its motion is along (x, y, z) = (0.00, 0.00, 1.00), with an e of 0.20 C/m² in size and a stiffness at zero field of 27.0 GPa. The static permittivity along that normal is 8.4.", "In a film that its substrate holds in the plane, the transverse coefficient e₃₁,f, which is the charge on its faces for a stretch in the plane, is up to 0.24 C/m² in size, with the film's normal along (x, y, z) = (0.64, 0.56, 0.53). With that normal, e₃₁,f is +0.24 C/m² for a stretch along (x, y, z) = (0.75, −0.30, −0.59), against +0.09 for one across that. Of the +0.24, −0.39 comes from the electrons with the atoms held, and +0.63 from the atoms' shifts. The harvesting figure e₃₁,f²/ε is up to 0.77 GPa, with the normal along (x, y, z) = (0.64, 0.56, 0.52), where the film's relative permittivity is 8.6.", "In size, the largest longitudinal d is 4.2 pC/N, along (x, y, z) = (0.68, 0.45, 0.58). The largest voltage coefficient g of a plate with electrodes on its faces, which is d over the free crystal's permittivity, both along its normal, is 54.5 mV m/N, along (x, y, z) = (0.69, 0.45, 0.57). The largest shear coefficient of any cut is 8.6 pC/N in size, with the field along c, and the shear in the plane normal to the field. The crystal isn't polar, so an equal pressure on all sides gives no polarisation.", "The remaining notes are on the crystal's structure and ground state.", "Learned potentials relaxed some other structures of this formula and put them higher, and DFT didn't calculate them, so one may still be lower."]}, "run_times": {"this_property": ["r²SCAN DFPT Γ-point phonons, permittivity and Born charges with their ground state (7 atoms, 5×5×5 k-mesh, further k-points of its own for the field's response): 24 s on 16 vCPUs (AMD EPYC).", "r²SCAN single point with Berry-phase polarisation, 5 runs (7 atoms, 5×5×5 k-mesh): 6 to 18 s each on 4 vCPUs, summing to 63 s.", "Together these used 11 vCPU-minutes."]}}